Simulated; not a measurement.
{"formula": "HgZnS2", "space_group": "Cm", "property": "doping limits", "method": {"name": "r²SCAN supercells of the charged native defects, at one k-point, corrected for their size, and set against HSE06's band edges", "program": "VASP 6.6.1, with our DFT code for the band edges and the permittivity, and pydefect 0.10.1 for the correction", "known_error": "Where two crystals' limits differed by 0.75 eV or more, the one with the lower value had reached the higher measured carrier density in 26 of 26 p-type pairs, mostly against three oxides, and 36 of 47 n-type ones, and in wide gaps the limits can be too hopeful by 0.7 eV or more."}, "notes": ["The limits are from vacancies of Hg, Zn and S; interstitial Hg, Zn and S; the antisites S on Hg, S on Zn, Hg on S and Zn on S. Of the sites of S, only three were calculated. Net charges are in brackets, with any spin. With its electrons paired, each is taken at its usual charges, or, if it has none, at growing charges of both signs, up to one that is too great for it, and beyond 4 only as far as its ions' full charges lead. Unpaired electrons are tried where one of those states has a level for them. A listed state needn't be the defect's stable one anywhere in the gap, and at a high charge may include carriers that the host traps beside it. The supercell has 48 atoms, and its images lie 10.6 Å apart. There, at one mean-value k-point, away from Γ, VASP relaxed 85 defect structures with PBEsol, and then, with r²SCAN, each defect's best at each charge that it held. A relaxation stops, often at its first step in the second functional, once it is predicted to gain under 4 meV more in the first or 8 meV in the second, and that gain is counted. One that runs out of steps may have up to 50 meV left. The size correction (after Kumagai and Oba) uses a static permittivity of 12.5 to 16.0 by axis.", "A limit is the Fermi level at which the first of these native defects costs nothing, and says nothing of whether a dopant dissolves or is shallow."], "caution": "Some of these results are doubtful; see the notes after them.", "values": {"host_band_gap_eV": 1.52, "p_type_limit_above_valence_band_eV": -0.01, "n_type_limit_below_conduction_band_eV": -0.22, "growth_for_these_limits": "the best for each doping"}, "structure": {"cell": {"a": 13.21, "b": 3.96, "c": 6.98, "beta": 99.4}, "sites": [["Hg", "2a", 0, 0, 0], ["Hg", "2a", 0.2428, 0, 0.7271], ["Zn", "2a", 0.4916, 0, 0.4785], ["Zn", "2a", 0.7483, 0, 0.2392], ["S", "2a", 0.1968, 0, 0.0686], ["S", "2a", 0.4386, 0, 0.7799], ["S", "2a", 0.6703, 0, 0.5165], ["S", "2a", 0.9279, 0, 0.317]], "relaxed_in": "r²SCAN", "starting_structure": "a calculated one from the Alexandria database"}, "ground_state": {"method": "r²SCAN", "program": "our DFT code", "energy_above_hull_meV_per_atom": 29, "magnetic_order": "none"}, "notes_on_the_results": {"notes": ["Aligned by the mean electrostatic potential, HSE06's valence-band top lies 0.38 eV below r²SCAN's, and its conduction-band bottom 0.24 eV above r²SCAN's, whose gap is 0.90 eV with the supercell's settings. These values leave out spin–orbit coupling, which hardly changes the ground state's gap. The chemical potentials are bounded by the crystal's competing phases, calculated in our DFT code with r²SCAN at 0 K. Any lower form of its own formula is ignored. These energies put the crystal 29 meV per atom above its competing phases of other formulas, which is within the functional's error, so it is taken as level with them, which narrows the chemical potentials' range or fixes them.", "p-type limit: −0.01 eV, counted from the valence-band top into the gap, and so inside the band. Only with the Fermi level there would interstitial Hg (2+) cost nothing. By HSE06's edges that is too near the edge to tell whether p-type doping is hindered. This is with chemical potentials, counted from the elements at 0 K, of −0.48 eV for Hg, −1.96 eV for Zn and 0.00 eV for S, in equilibrium with elemental S, solid HgS from the Materials Project and solid ZnS from the Materials Project.", "In that growth, with the Fermi level at the valence-band top, the formation energies, in the order in which the donors would pin it, are 0.02 eV for interstitial Hg (2+), 0.09 eV for the S vacancy (2+), 0.32 eV for interstitial Zn (2+), 0.38 eV for Hg on S (2+), 1.37 eV for Zn on S (4+), 0.84 eV for S on Hg (2+), 1.03 eV for S on Zn (2+), 0.93 eV for S on Hg (+, spin 1/2), 2.00 eV for Zn on S (2+), 1.34 eV for S on Zn (+, spin 1/2) and 3.73 eV for Zn on S (+, spin 1/2). Interstitial Hg (2+) has 2 S at 2.33 Å, and one Hg atom has moved 1.3 Å away from it.", "n-type limit: −0.22 eV, counted from the conduction-band bottom into the gap, and so inside the band. Only with the Fermi level there would the Hg vacancy (2−) cost nothing. By HSE06's edges that is too near the edge to tell whether n-type doping is hindered. This is with chemical potentials, counted from the elements at 0 K, of 0.00 eV for Hg, −1.48 eV for Zn and −0.48 eV for S, in equilibrium with elemental Hg, solid HgS from the Materials Project and solid ZnS from the Materials Project.", "In that growth, with the Fermi level at the conduction-band bottom, the formation energies, in the order in which the acceptors would pin it, are 0.45 eV for the Hg vacancy (2−), 0.55 eV for the Zn vacancy (2−), 1.56 eV for the S vacancy (2−), 5.16 eV for Hg on S (4−), 4.38 eV for Hg on S (3−, spin 1/2), 2.99 eV for Hg on S (2−), 6.45 eV for Zn on S (4−), 1.71 eV for the S vacancy (−, spin 1/2), 3.52 eV for interstitial S (2−), 4.45 eV for Zn on S (2−), 2.68 eV for Hg on S (−, spin 1/2) and 3.95 eV for Zn on S (−, spin 1/2). Where a defect costs more at a greater charge, by these energies it never takes that charge with the Fermi level in the gap. Around the Hg vacancy (2−), its 4 nearest S (at first 2.56 Å away) move about 0.2 Å inwards.", "S on Hg (4+), S on Hg (3+), S on Zn (4+), S on Zn (3+), Hg on S (4+) and Hg on S (3+) are left out, since each doesn't hold that charge here, and takes electrons from the valence band or from distant atoms. Interstitial S (−) and Zn on S (3−) are left out, since each doesn't hold that charge here, and gives electrons to the conduction band or to distant atoms. Whether a defect holds a charge was tested only in PBEsol or r²SCAN, so a state that is left out might be held with the Fermi level between r²SCAN's band edge and HSE06's. Both limits lie beyond r²SCAN's own band edges, so such a state could pin the Fermi level sooner. A hole or an electron in a wide orbital that is made of a band's own states is taken to move with that band's edge from r²SCAN to HSE06. The formation energies above include that change, which is 0.24 eV for Zn on S (+, spin 1/2) and 0.24 eV for the S vacancy (−, spin 1/2).", "The remaining notes are on the crystal's structure and ground state.", "Without spin–orbit coupling, a narrow gap in r²SCAN of a compound of Sb, Te, Hg or Tl can be too wide as well as too narrow."]}, "run_times": {"this_property": ["Our DFT code, r²SCAN single point (8 atoms, 60 k-points): 12 s on 4 vCPUs (Intel Xeon).", "Our DFT code, HSE06 single point (8 atoms, 80 k-points): 56 s on 16 vCPUs (Intel Xeon).", "Our DFT code, r²SCAN single point with band energies (8 atoms, 135 k-points, bands at 4 k-points): 21 s on 4 vCPUs (Intel Xeon).", "Our DFT code, r²SCAN DFPT Γ-point phonons, permittivity and Born charges with their ground state (8 atoms, 128 k-points, further k-points of its own for the field's response): 67 s on 16 vCPUs (AMD EPYC).", "pydefect, finite-size charge corrections, 109 runs: 1 to 4 s each on 4 vCPUs, summing to 4.1 min.", "Its runs, timed or not, include those on the perfect crystal, and any on an element, but not those behind its hull of competing phases."]}}